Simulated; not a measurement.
{"formula": "Rb3Ca(PO4)2", "space_group": "C2/m", "property": "refractive index and optical absorption", "method": {"name": "r²SCAN by independent particles, moved to HSE06's gap, without excitons, local fields, phonons or spin–orbit coupling", "program": "dft", "known_error": "We have no test on magnets, and in our tests on 54 other crystals with direct gaps over 1.2 eV, it missed the refractive index measured below the gap by 3% on average."}, "notes": ["The onsets share the error of HSE06's gap. We have no test on such magnets, and in our tests on 44 magnetic insulators of 3d metals HSE06 missed the measured gap by 0.7 eV on average.", "Coordinates of k are in the reciprocal axes of the conventional cell.", "The remaining notes are on the crystal's structure and ground state.", "By the formula's charges, its anions' p bands have holes, which r²SCAN tends to spread too far. A real crystal would probably trap those, on single anions or between two, and so have a wider gap.", "r²SCAN can choose the wrong magnetic order, or give one to a crystal that really has none."], "caution": "Some of these results are doubtful; see the notes after them.", "structure": {"cell": {"a": 10.16, "b": 5.801, "c": 7.691, "beta": 95.05}, "sites": [["Rb", "2a", 0, 0, 0], ["Rb", "4i", 0.3264, 0, 0.2947], ["Ca", "2c", 0, 0, 0.5], ["P", "4i", 0.3472, 0, 0.74], ["O", "4i", 0.1966, 0, 0.6899], ["O", "4i", 0.3642, 0, 0.9424], ["O", "8j", 0.0895, 0.2823, 0.3308]], "relaxed_in": "r²SCAN", "starting_structure": "a calculated one from the Alexandria database"}, "values": {"refractive_index_at_long_wavelengths": 2.51, "electronic_permittivity": 6.32, "refractive_index_at_589_nm": 1.46, "refractive_index_at_589_nm_by_polarisation": {"at 47° from c": 1.01, "along b": 1.6, "at 42° from a": 1.68}, "birefringence_at_long_wavelengths": 1.888, "birefringence_at_589_nm": 0.669, "abbe_number": null, "onset_of_direct_absorption_at_1_per_μm_eV": 0.7, "onset_above_band_gap_eV": 0.0, "onset_of_direct_absorption_at_10_per_μm_eV": 0.76, "direct_absorption_at_589_nm_per_μm": 0, "efficiency_of_an_ideal_solar_cell_0.5_μm_thick_by_direct_absorption_percent": 15.8}, "ground_state": {"method": "r²SCAN", "program": "dft", "energy_above_hull_meV_per_atom": 30, "magnetic_order": "ferromagnetic", "kind_of_order_is_decided_in_this_method": false}, "notes_on_the_results": {"notes": ["Every transition is moved up by 0.44 eV, which makes the least direct gap 0.70 eV, as in HSE06. That is also its band gap.", "The transition across r²SCAN's least direct gap, at the zone-boundary point k = (1, 0, −0.5), is weak: its Kane energy 2|p|²/m is 0.31 eV, as a mean over polarisations. No transition at that point up to 3.0 eV higher has a mean Kane energy of 1 eV. But absorption is strong just above that gap, so the transition across the least direct gap doesn't describe the edge.", "Some polarisation reaches 1 per μm at 0.70 eV, and at 0.87 eV all of them do, a spread of 0.17 eV. The first polarisation lies at 47° from a and the last at 40° from c, 88° apart.", "Up to 8 eV, the mean ε₂, smoothed by 0.1 eV, has peaks of 14 at 0.9 eV, 1.3 at 2.6 eV and 0.35 at 5.5 eV.", "The mean index rises by 0.5926 from 656 to 486 nm, for an Abbe number of 0.8, which doesn't count, since the crystal absorbs at or near those wavelengths.", "Sunlight (AM1.5G) offers 60.5 mA/cm² above the band gap of 0.70 eV, of which a film 500 nm thick on a mirror, with no reflection at its front, absorbs 41.2. With only the radiative loss of a perfect absorber with that gap, a film's efficiency would be 15.8%. That is as uncertain as the absorption near the edge.", "The shift exceeds the gap that it corrects, so the strength of the absorption near the edge is uncertain. Where that absorption is strong, the index is uncertain too, even at long wavelengths. In a magnet one shift for all transitions is crude, and those within an ion's own shell, which colour many such crystals, are missing. Local fields, which are strong in a molecule or a molecular ion, would lower the index most along its bonds, and can halve the birefringence.", "The remaining notes are on the crystal's structure and ground state.", "The crystal's relaxation began in space group P-3m1 with 14 atoms in the primitive cell, and didn't keep that symmetry.", "The magnetic order is undecided, since the lowest states are too close to rank with confidence.", "The gap depends on the order: in r²SCAN and on the same k-points, another state, with opposed spins and no net moment, has a gap that is 0.12 eV wider."]}, "run_times": {"this_property": ["HSE06 single point with band energies, 2 runs (14 atoms, 36 k-points, bands at 5 k-points, spin-polarised): 28 to 29 s each on 16 vCPUs (Intel Xeon).", "r²SCAN single point with independent-particle optics (14 atoms, 180 k-points, 90-point k-mesh for the optics, 100 bands, k·p interpolation between the k-points, spin-polarised): 47 s on 16 vCPUs (Intel Xeon).", "r²SCAN single point with independent-particle optics (14 atoms, 180 k-points, 1 k-point for the optics, 22 empty bands, spin-polarised): 31 s on 16 vCPUs (Intel Xeon).", "Together these used 36 vCPU-minutes."]}}